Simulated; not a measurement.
{"formula": "MgP2", "space_group": "P4_32_12", "property": "doping limits", "method": {"name": "r²SCAN supercells of the charged native defects, at one k-point, corrected for their size, and set against HSE06's band edges", "program": "VASP 6.6.1, with our DFT code for the band edges and the permittivity, and pydefect 0.10.1 for the correction", "known_error": "Where two crystals' limits differed by 0.75 eV or more, the one with the lower value had reached the higher measured carrier density in 26 of 26 p-type pairs, mostly against three oxides, and 36 of 47 n-type ones, and in wide gaps the limits can be too hopeful by 0.7 eV or more."}, "notes": ["A limit is the Fermi level at which the first of these native defects costs nothing, and says nothing of whether a dopant dissolves or is shallow.", "The remaining notes are on the crystal's structure and ground state.", "The gap in r²SCAN is typically 20 to 30% too narrow, by our tests."], "caution": "Some of these results are doubtful; see the notes after them.", "values": {"host_band_gap_eV": 2.15, "p_type_limit_above_valence_band_eV": 0.05, "n_type_limit_below_conduction_band_eV": -0.24, "growth_for_these_limits": "the only one that competing phases leave"}, "structure": {"cell": {"a": 5.31, "c": 19.639}, "sites": [["Mg", "8b", 0.1256, 0.3535, 0.1991], ["P", "8b", 0.0191, 0.0225, 0.6272], ["P", "8b", 0.196, 0.7199, 0.436]], "relaxed_in": "r²SCAN", "starting_structure": "a guess, made by putting other elements into another crystal's structure, and relaxing or resizing it with learned potentials"}, "ground_state": {"method": "r²SCAN", "program": "our DFT code", "energy_above_hull_meV_per_atom": 60, "magnetic_order": "none"}, "notes_on_the_results": {"notes": ["The limits are from vacancies of Mg and P; interstitial Mg and P; the antisites Mg on P and P on Mg. Net charges are in brackets, with any spin. The elements' usual charges are no guide here, so each is taken with its electrons paired at growing charges of both signs, up to one that is too great for it, and beyond 4 only as far as its ions' full charges lead. One that involves only Mg keeps its usual charge, though. Unpaired electrons are tried where one of those states has a level for them. A listed state needn't be the defect's stable one anywhere in the gap, and at a high charge may include carriers that the host traps beside it. A defect that rebuilds its bonds in a way that wasn't calculated may cost less, which would make a limit too hopeful. The supercell has 96 atoms, and its images lie 10.6 Å apart. There, at one mean-value k-point, away from Γ, VASP relaxed 74 defect structures with PBEsol, and then, with r²SCAN, each defect's best at each charge that it held. A relaxation stops, often at its first step in the second functional, once it is predicted to gain under 4 meV more in the first or 8 meV in the second, and that gain is counted. One that runs out of steps may have up to 50 meV left. The size correction (after Kumagai and Oba) uses a static permittivity of 8.1 to 8.8 by axis.", "Aligned by the mean electrostatic potential, HSE06's valence-band top lies 0.32 eV below r²SCAN's, and its conduction-band bottom 0.16 eV above r²SCAN's, whose gap is 1.67 eV with the supercell's settings. The chemical potentials are bounded by the crystal's competing phases, calculated in our DFT code with r²SCAN at 0 K. Any lower form of its own formula is ignored. These energies put the crystal 60 meV per atom above its competing phases of other formulas, so it is taken as level with them, which narrows the chemical potentials' range or fixes them. No growth is in equilibrium with so unstable a crystal. Its own atoms' chemical potentials are on average 0.06 eV higher than those that are used, and one element's may be many times that, which could shift a limit either way.", "p-type limit: 0.05 eV, counted from the valence-band top into the gap. With the Fermi level there, interstitial Mg (2+) costs nothing. By HSE06's edges that is too near the edge to tell whether p-type doping is hindered. This is with chemical potentials, counted from the elements at 0 K, of −1.25 eV for Mg and −0.19 eV for P, in equilibrium with solid Mg₃P₂ from the Materials Project and solid MgP₄ from the Materials Project.", "In that growth, with the Fermi level at the valence-band top, the formation energies, in the order in which the donors would pin it, are −0.10 eV for interstitial Mg (2+), 0.48 eV for P on Mg (3+), 0.52 eV for P on Mg (2+, spin 1/2), 1.27 eV for Mg on P (3+), 1.27 eV for interstitial P (3+), 1.18 eV for interstitial P (2+, spin 1/2), 1.63 eV for Mg on P (2+, spin 1/2), 0.88 eV for interstitial P (+), 1.08 eV for the P vacancy (+), 1.21 eV for interstitial Mg (+, spin 1/2), 1.27 eV for P on Mg (+) and 1.85 eV for Mg on P (+). Where a defect costs more at a greater charge, by these energies it never takes that charge with the Fermi level in the gap. Interstitial Mg (2+) has 7 P at 2.58 to 3.09 Å and 3 Mg at 2.80 to 3.07 Å.", "n-type limit: −0.24 eV, counted from the conduction-band bottom into the gap, and so inside the band. Only with the Fermi level there would the Mg vacancy (2−) cost nothing. By HSE06's edges that is too near the edge to tell whether n-type doping is hindered. This is in the same growth.", "In that growth, with the Fermi level at the conduction-band bottom, the formation energies, in the order in which the acceptors would pin it, are 0.49 eV for the Mg vacancy (2−), 1.86 eV for interstitial P (3−), 0.76 eV for interstitial P (−), 1.58 eV for interstitial P (2−, spin 1/2), 1.33 eV for the P vacancy (−), 1.33 eV for the Mg vacancy (−, spin 1/2), 1.66 eV for P on Mg (−) and 2.75 eV for Mg on P (−). Where a defect costs more at a greater charge, by these energies it never takes that charge with the Fermi level in the gap. Around the Mg vacancy (2−), its 4 nearest P (at first 2.55 to 2.60 Å away) move about 0.1 Å inwards.", "The P vacancy (3+), the P vacancy (2+), Mg on P (5+) and Mg on P (4+) are left out, since each doesn't hold that charge here, and takes electrons from the valence band or from distant atoms. The P vacancy (3−), the P vacancy (2−), Mg on P (3−), Mg on P (2−), P on Mg (3−) and P on Mg (2−) are left out, since each doesn't hold that charge here, and gives electrons to the conduction band or to distant atoms. Whether a defect holds a charge was tested only in PBEsol or r²SCAN, so a state that is left out might be held with the Fermi level between r²SCAN's band edge and HSE06's. Both limits lie beyond r²SCAN's own band edges, so such a state could pin the Fermi level sooner."]}, "run_times": {"this_property": ["Our DFT code, r²SCAN single point (24 atoms, 18 k-points): 14 s on 4 vCPUs (AMD EPYC).", "Our DFT code, HSE06 single point with band energies (24 atoms, 18 k-points, bands at 3 k-points): 2.5 min on 16 vCPUs (Intel Xeon).", "Our DFT code, r²SCAN single point with band energies (24 atoms, 36 k-points, bands at 4 k-points): 16 s on 4 vCPUs (AMD EPYC).", "Our DFT code, r²SCAN DFPT Γ-point phonons, permittivity and Born charges with their ground state (24 atoms, 32 k-points, further k-points of its own for the field's response): 2.0 min on 16 vCPUs (AMD EPYC).", "pydefect, finite-size charge corrections, 94 runs: 2 to 4 s each on 4 vCPUs (AMD EPYC), summing to 4.4 min.", "Its runs, timed or not, include those on the perfect crystal, and any on an element, but not those behind its hull of competing phases."]}}